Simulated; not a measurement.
{"film": "Rh", "face": "Rh(111)", "precursor": "[RhCl(PF3)2]2", "co_reactants": ["O2"], "about": "A calculated cycle of thermal atomic layer deposition (ALD), in growth on one face of the film itself, so it says nothing of nucleation on another material. Its values are calculated, and use a measurement only where they say so. The precursor and the process may never have been tried, and volatility wasn't calculated. * marks an adsorbed species, (g) a gas and (s) a solid. Formulas show which atoms are joined, and no multiple bonds.", "caveat": "In rev-vdW-DF2's tests of this slab with Cl, CO and an adatom, a finer k-mesh than the energies' moved an energy of adsorption by up to 0.01 eV (0.6%), a wider cell (where the site was the same) by 0.04 eV (2.1%), and more held layers by 0.06 eV (3.0%), where the percentages are of those energies' mean size. The clean slab has no moment in rev-vdW-DF2, but r²SCAN+rVV10 has a magnetic state that is 3 meV an atom lower, which isn't used.", "series": ["Thermal ALD on Rh(111) with O2, in which the metal's precursor changes", "Thermal ALD on Rh(111) from [RhCl(PF3)2]2, in which the co-reactant changes", "Thermal ALD from [RhCl(PF3)2]2 and O2, in which the film or its face changes"], "conditions": "[RhCl(PF3)2]2 at 10 Pa for 2 s, then O2 at 100 Pa for 10 s, each followed by 5 s in vacuum. Single RhCl(PF3)2 units are in equilibrium with larger molecules, which are taken to land as such units with no barrier.", "method": {"slab": "The slab was cut from the crystal at rev-vdW-DF2's lattice (a = 3.811 Å), and is 6.6 Å thick, with its lowest 50% of atoms held.", "dft": "Plane-wave PAW DFT in our DFT code. Each adsorbed fragment and each step was calculated alone on a slab about 11 to 14 Å wide. Learned potentials proposed poses and paths, and rev-vdW-DF2 gave the structures and the adsorbates' harmonic vibrations. r²SCAN+rVV10, optB88-vdW and RPBE are single points on those. optB88-vdW is close kin to rev-vdW-DF2, so their agreement shows little. RPBE has no dispersion, and can leave a molecule unbound on those structures, which acts as a false barrier to its landing, so its kinetics means little for bulky precursors.", "network": "The steps were listed by rule: the loss of each ligand, the scissions of small fragments, chosen transfers of H and of ligands, and the ways to volatile products. A step outside that list may be faster. A metal complex or silane that any of our cycles doses is taken only in the pose in which it lands, even where a step makes it on the face. Some have a form that is lower by 0.2 to about 2 eV, so such a step can be far too slow.", "rates": "Harmonic transition-state theory, on the adsorbates' own modes less a saddle's lowest, with those under 50 cm⁻¹ raised to that, and ideal gases with their full entropy. There's no tunnelling, and equivalent paths count once. Diffusion and a molecule's landing in its adsorbed state are assumed to have no barrier. An atom joins or leaves a solid, with no barrier, as a bare adatom. On a flat face a lone one usually lies well above the solid, so the last ligand may leave more easily at a real step or island. A metal atom can also do so with one of the face's O, as at a kink, and in a further run with one halogen. Either can give etching, which may or may not be real. Where DFT's layers of a compound film's own elements, or of Al or Zn, gather into islands, atoms also pass straight between those and the solids, which can speed etching as well as growth, though a step's values are a lone adatom's. Other atoms first have to leave theirs.", "simulation": "Our own mean-field rate equations, with 15 sites a nm² and nothing fitted to measurements, ran from the clean face for up to 100 cycles. Residues can go on building up for thousands, so even a growth that isn't marked as still changing may later fall, or stop. By-products never return, one with a metal, Si or B but no C or H leaves no faster than its vapour pressure in that functional allows (where it isn't also a reactant, and the calculated solids and 100 Pa of O2 can make it up; RPBE's is often many powers of ten above the others', and can give false etching), and the face keeps its structure. In a cycle, residues stay on top and block the face, and a solid that their chemical potentials favour is only noted. The precursor was also run by itself, on the steps that all its cycles on this face share, and once more with its metal's carbides, nitrides, oxides and phosphides free to grow and one atomic layer of the film within reach. Any carbon of its own can also become graphite, with no barrier, in a third such run, and in no other. In those three its own O, and its N except on a nitride, are crowded as its other fragments are. No other solid has a surface of its own, so the model can miss the growth of an oxide that ends a real window. The cycles ended sooner only where they repeated exactly, or were very slow to integrate. Any others are marked as still changing if their deposit varied by over 5% plus 0.005 atoms a nm² in the last 30, unless they swing. A swing's mean can depend on the time steps. Bare foreign adatoms that are under 1e-20 a site name no solid, unless the face also holds islands of them, or bare carbon chains. A gas whose solids weren't calculated is assumed to have another halide's vapour pressure: RhCl3 takes RhI3's. In rev-vdW-DF2 at 300 °C, 37 pairs of one metal's like chlorides, bromides and iodides, of which at least one was under 100 Pa, differed by a mean 0.8 powers of ten (6% of the free energy of vaporisation), and Mo's and Rh's fluorides by up to 4.", "crowding": "A fragment's binding weakens as in DFT's layers of it, or of one with the same two or more atoms other than H, and steeply beyond the densest, which a small cell can make too sharp for a large ligand. Any other, and NH3, is raised by the layer's spreading pressure times its van der Waals footprint, and if it's volatile by at most its binding. Any attraction in DFT's layers is left out, unless single atoms gather into islands. A gas with a calculated vapour pressure counts as volatile above 1e-4 Pa, a sharp switch that can itself start or stop the growth. Only this cycle's own layers lend their curves, so another cycle on this face may crowd the same fragment differently. A molecule that may lie on top of the layer takes almost no room, so one that evaporates slowly can pile up past a layer. A metal complex's saddle is raised as its reactants are, and any other by the mean of its two sides. There are no hydrogen bonds between unlike species, so NH3 and H2O are hindered too much. In 5678 of our rev-vdW-DF2 calculations of a fragment or a saddle in a layer of another, made after this rule was chosen, the mean rise was 0.52 eV, and 0.80 eV by this rule, whose mean error was 0.50 eV (77% of the rises' mean size). 40% of those layers were of O, CO, Cl or F, and 75% on pure metals. A full layer can jam, since a step's products need their whole size in it, which can give a false lack of growth. Growth can be very sensitive to those sizes: making one residue 7% smaller cut one cycle's a hundredfold, and giving fragments that differ only in H their own sizes, in place of one, moved some onsets by over 200 K, in several functionals alike. The model also assumes that H crowds only H, that bare metal atoms crowd only each other, that a co-reactant's own O, N, halogen, Si, B, Al or Zn species crowd only each other (but for O beside a halide or oxide precursor), and that all the rest crowd each other. In DFT's layers those groups do crowd each other. The assumption stands in for a real layer's defects and for reactions on top of it, so the groups' amounts can add up to more than a real face holds. One further run has a single group."}, "checks_against_measurements": ["This model missed our pass mark against published processes (70% of each outcome right, and temperatures within 50 K, better than guessing their median and 75% in order). So did an earlier version, whose cases guided its changes. It ran at its own doses, on flat faces, and is fitted to no case, but wasn't built blind to any. Growth counted, self-limited or not, at any temperature that the paper tried, unless one foreign solid stayed favoured. The figures are rev-vdW-DF2's. Its new cases are too few for a pass. Of 6 processes that grew the metal, it grew it in 3, but all of those are just old cases with one more dose. In 6 that grew an oxide or a nitride, it grew no metal, but nothing else either. For 7 precursors, its temperatures of decomposition were a mean 219 K from the published ones (42% of the absolute temperature; +162 K with its sign), or 120 K (23%; +40 K) if their carbon can become graphite, against 85 K for guessing their median. Many of the published ones are only upper bounds, and one is disputed. On the old cases, which are no test of the changes, it grew the metal in 19 of the 24 that did (RPBE in 4, and rev-vdW-DF2 in 2 if every adsorbate crowds every other), and wrongly in 3 of the 11 that didn't. It was off by 78 K (16%; +58 K) in 18 lowest reported temperatures of growth, against 47 K for guessing, and by 267 K (50%; +255 K) in 8 of decomposition, or 126 K (24%; +37 K) with graphite, against 86 K. Temperatures outside 50 to 650 °C count as those ends, and without graphite 9 of the 15 precursors didn't decompose below 650 °C. Most of the processes that grew the metal burn the ligands of Ru, Rh or Ir, and none confirms the model's growth from a chloride, or of a silicide or an aluminide.", "Against the tabulated enthalpies of 26 whole reactions of 12 precursors (halides, carbonyls and RuO₄), for each molecule of precursor, the mean absolute error was 1.57 eV (47% of the mean size) in rev-vdW-DF2, 1.59 (47%) in r²SCAN+rVV10, 1.94 (57%) in optB88-vdW and 1.76 (52%) in RPBE. Every one was too far uphill in every method, so the methods' spread doesn't show this error. VASP repeated three of them in all but RPBE, and was a further 0.05 to 0.36 eV uphill (2% to 13% of the error). In rev-vdW-DF2, 93 differences between them of over 0.3 eV (5.1 on average) were 15% off, and 95% had the right sign. So rev-vdW-DF2 missed our pass mark (0.5 eV and 15%). For 3 that burn two precursors' ligands, the mean absolute error was 5.53 eV (8.9% of the mean size) in rev-vdW-DF2, 4.46 (7.1%) in r²SCAN+rVV10, 5.67 (9.1%) in optB88-vdW and 4.88 (7.8%) in RPBE. So rev-vdW-DF2 missed our pass mark (the same).", "Against 15 barriers of small molecules on Ru, Rh, Ir and NiAl, derived from measurements (three are those of functionals that match molecular beams, one of them RPBE), the mean absolute error was 0.41 eV (46% of the mean size) in rev-vdW-DF2, 0.50 (55%) in r²SCAN+rVV10, 0.35 (39%) in optB88-vdW and 0.16 (18%) in RPBE. On average rev-vdW-DF2 put the 7 from the gas 0.56 eV (77%) too low, the 5 splittings on the surface 0.29 eV (31%) too low and the 3 recombinations 0.28 eV (22%) too high. In rev-vdW-DF2, 29 differences between them of over 0.2 eV (0.87 on average) were 58% off, and 86% had the right sign. So rev-vdW-DF2 missed our pass mark (0.2 eV and 25%, with differences under 50% off and 85% right in sign). RPBE met it. Trends between faces are barely tested. No measured case had a halogen, a precursor or a large ligand, or was on Mo or a silicide.", "Against 9 binding energies of H, O and small molecules on Ru, Rh and Ir, derived from measurements, the mean absolute error was 0.33 eV (29% of the mean size) in rev-vdW-DF2, 0.49 (43%) in r²SCAN+rVV10, 0.33 (29%) in optB88-vdW and 0.29 (25%) in RPBE. In rev-vdW-DF2, all of them were too strong. RPBE's error is mostly that of NH₃ and two alkanes, which it binds too weakly or not at all. In rev-vdW-DF2, 7 differences between them of over 0.2 eV (0.61 on average) were 25% off, and 100% had the right sign. So rev-vdW-DF2 missed our pass mark (0.2 eV and 25%, with differences under 50% off and 85% right in sign). Trends between faces are barely tested. No measured case had a halogen, a precursor or a large ligand, or was on Mo or a compound."], "this_network": {"fragments": 24, "steps": {"with a saddle": 21, "with no saddle on their lowest proposed path": 1, "dropped, since a fragment of theirs falls apart by itself": 2}, "layers": 5}, "how_steps_are_given": "Each functional's list is the reaction energy and the barrier (electronic, in eV), and log10 of the rate constant per second at 200, 300 and 400 °C. All are for the bare face, and count from reactants that lie apart, so crowding changes them. A rate is the constant times each reactant's coverage, and a landing's is for one site at its dose's pressure. The bonds and the prefactor are rev-vdW-DF2's, and the prefactor goes with the electronic barrier at 300 °C. The lists of fastest steps rank only scissions, chosen transfers and desorption, and not additions or most other reverse steps, which may be faster.", "cycle": {"simulation": "rev-vdW-DF2's at 400 °C", "outcome": "no growth of Rh, with solid RhO2 favoured", "route": "A closed route for one unit of film, which doesn't run at any useful rate. It's pieced together from the commonest steps in any of that simulation's cycles, with a preference for taking up a co-reactant and for ordinary by-products.", "net": {"reaction": "RhCl(PF3)2(g) + O2(g) → Rh(s) + 2 POF3(g) + 1/2 Cl2(g)", "electronic energy, and free energy at 200, 300 and 400 °C with each gas at 1 bar, in eV": {"rev-vdW-DF2": [-4.79, -4.89, -4.9, -4.92], "r²SCAN+rVV10": [-4.94, -5.03, -5.05, -5.06], "optB88-vdW": [-4.75, -4.85, -4.86, -4.88], "RPBE": [-4.15, -4.24, -4.26, -4.27]}, "agreement": "The functionals agree on the sign at 300 °C, where they differ by up to 0.79 eV, or 17% of its mean size.", "by_other_methods": {"about": "Enthalpy at 298 K, partly from measurement. The gases and the solid's free atoms are in each method, in Gaussians, with rev-vdW-DF2's vibrations. The atoms condense by their elements' measured enthalpies of sublimation (CRC Handbook, 2000), and a compound forms from its elements in rev-vdW-DF2. It has no spin–orbit coupling, whose lowering of a heavy atom would put deposition further downhill. No rate or simulation uses it. Against the tabulated enthalpies of 12 reductions of gaseous halides and oxides by H₂, the mean absolute error was 0.46 eV (20% of the mean size) in ωB97M-V, 0.55 (23%) in ωB97M(2) and 0.35 (15%) in CCSD(T). So ωB97M-V missed our pass mark (0.5 eV and 15%). On the 26 reactions by which the slabs' methods were checked, the mean absolute error was 0.72 eV (21% of the mean size) in ωB97M-V, 0.85 (25%) in ωB97M(2) and 0.32 (9.4%) in CCSD(T). On the 3 that burn ligands, the mean absolute error was 1.68 eV (2.7% of the mean size) in ωB97M-V, 1.68 (2.7%) in ωB97M(2) and 0.32 (2.1%) in CCSD(T) (on the 1 that gave a value). No scored case had Rh or Ir.", "enthalpy_at_25_°C_eV": {"CCSD(T)": -5.54, "ωB97M-V": -5.45, "ωB97M(2)": -5.13}}}, "doses": [{"dose": "[RhCl(PF3)2]2", "sum": "RhCl(PF3)2(g) + 2 O* → Rh(s) + 2 POF3(g) + 1/2 Cl2(g)", "steps": [{"step": "RhCl(PF3)2(g) → RhCl(PF3)2*", "rev-vdW-DF2": [-3.33, 0.0, -0.9, 1.1, 2.5], "r²SCAN+rVV10": [-3.86, 0.0, -2.0, 0.2, 1.8], "optB88-vdW": [-3.39, 0.0, -1.2, 0.9, 2.3], "RPBE": [-1.48, 0.0, 2.7, 3.6, 3.6]}, {"step": "RhCl(PF3)2* → RhCl(PF3)* + PF3*", "rev-vdW-DF2": [-0.41, 0.13, 11.8, 12.0, 12.2], "r²SCAN+rVV10": [-0.51, 0.19, 11.1, 11.5, 11.7], "optB88-vdW": [-0.37, 0.13, 11.8, 12.0, 12.2], "RPBE": [-0.46, 0.08, 12.3, 12.5, 12.6], "bonds_at_the_saddle": "Rh–P 3.09 Å", "log10_prefactor": 13.1}, {"step": "RhCl(PF3)* → RhCl* + PF3*", "rev-vdW-DF2": [0.23, 0.46, 8.0, 8.9, 9.5], "r²SCAN+rVV10": [0.29, 0.5, 7.6, 8.6, 9.2], "optB88-vdW": [0.2, 0.46, 8.0, 8.8, 9.4], "RPBE": [0.17, 0.53, 7.3, 8.3, 9.0], "bonds_at_the_saddle": "Rh–P 3.26 Å", "log10_prefactor": 12.9}, {"step": "PF3* + O* → POF3*", "times": "2", "rev-vdW-DF2": [0.77, 0.87, 3.3, 4.9, 6.1], "r²SCAN+rVV10": [0.77, 0.94, 2.7, 4.4, 5.6], "optB88-vdW": [0.76, 0.86, 3.5, 5.1, 6.2], "RPBE": [0.86, 0.94, 2.6, 4.3, 5.6], "bonds_at_the_saddle": "O–P 2.14 Å", "log10_prefactor": 12.6}, {"step": "POF3* → POF3(g)", "times": "2", "rev-vdW-DF2": [0.49, 0.49, 12.0, 12.8, 13.1], "r²SCAN+rVV10": [0.7, 0.7, 9.7, 10.9, 11.7], "optB88-vdW": [0.52, 0.52, 11.7, 12.5, 13.1], "RPBE": [-0.48, 0.0, 13.0, 13.1, 13.1], "log10_prefactor": 17.0}, {"step": "RhCl* → Rh* + Cl*", "rev-vdW-DF2": [-0.02, 0.23, 10.1, 10.5, 10.8], "r²SCAN+rVV10": [-0.03, 0.24, 10.0, 10.4, 10.8], "optB88-vdW": [0.03, 0.26, 9.7, 10.2, 10.6], "RPBE": [0.07, 0.32, 9.2, 9.7, 10.2], "bonds_at_the_saddle": "Rh–Cl 2.86 Å", "log10_prefactor": 12.5}, {"step": "2 Cl* → Cl2(g)", "times": "1/2", "note": "No minimum was found for Cl2*, whose pieces stand for it.", "rev-vdW-DF2": [4.38, 4.38, -30.0, -22.0, -16.4], "r²SCAN+rVV10": [5.01, 5.01, -36.7, -27.6, -21.2], "optB88-vdW": [4.31, 4.31, -29.2, -21.4, -15.9], "RPBE": [3.31, 3.31, -18.7, -12.7, -8.5], "log10_prefactor": 16.4}, {"step": "Rh* → Rh(s)", "reaction_energy_eV": {"rev-vdW-DF2": -1.55, "r²SCAN+rVV10": -1.62, "optB88-vdW": -1.47, "RPBE": -1.36}}]}, {"dose": "O2", "sum": "O2(g) → 2 O*", "steps": [{"step": "O2(g) → O2*", "rev-vdW-DF2": [-1.7, 0.0, 5.2, 5.1, 5.1], "r²SCAN+rVV10": [-1.71, 0.0, 5.2, 5.1, 5.1], "optB88-vdW": [-1.73, 0.0, 5.2, 5.1, 5.1], "RPBE": [-0.92, 0.0, 5.2, 5.1, 5.1]}, {"step": "O2* → 2 O*", "rev-vdW-DF2": [-2.72, 0.09, 12.3, 12.4, 12.5], "r²SCAN+rVV10": [-2.93, 0.15, 11.6, 11.9, 12.0], "optB88-vdW": [-2.72, 0.08, 12.4, 12.5, 12.6], "RPBE": [-2.58, 0.11, 12.0, 12.2, 12.3], "bonds_at_the_saddle": "O–O 1.65 Å", "log10_prefactor": 13.2}]}]}, "competing_reactions": {"fastest_steps_of_each_reactant_and_ligand": {"RhCl(PF3)2*": [{"step": "RhCl(PF3)2* → Rh(PF3)2* + Cl*", "rev-vdW-DF2": [-0.06, 0.07, 12.2, 12.3, 12.4], "r²SCAN+rVV10": [0.01, 0.2, 10.8, 11.2, 11.5], "optB88-vdW": [-0.04, 0.06, 12.3, 12.5, 12.5], "RPBE": [-0.27, 0.0, 13.0, 13.1, 13.1], "bonds_at_the_saddle": "Rh–Cl 3.15 Å", "log10_prefactor": 13.0}, {"step": "RhCl(PF3)2* → RhCl(PF3)* + PF3*", "values": "as above"}, {"step": "RhCl(PF3)2* → RhCl(PF3)2(g)", "rev-vdW-DF2": [3.33, 3.33, -16.4, -10.4, -6.2], "r²SCAN+rVV10": [3.86, 3.86, -22.2, -15.1, -10.2], "optB88-vdW": [3.39, 3.39, -17.1, -11.0, -6.7], "RPBE": [1.48, 1.48, 3.2, 5.8, 7.6], "log10_prefactor": 18.8}], "O2*": [{"step": "O2* → 2 O*", "values": "as above"}, {"step": "O2* → O2(g)", "rev-vdW-DF2": [1.7, 1.7, -1.0, 2.1, 4.2], "r²SCAN+rVV10": [1.71, 1.71, -1.1, 2.0, 4.1], "optB88-vdW": [1.73, 1.73, -1.3, 1.8, 3.9], "RPBE": [0.92, 0.92, 7.3, 8.9, 10.0], "log10_prefactor": 17.0}], "PF3*": [{"step": "PF3* → PF2* + F*", "rev-vdW-DF2": [0.43, 1.0, 2.6, 4.4, 5.6], "r²SCAN+rVV10": [0.32, 1.05, 2.0, 3.9, 5.3], "optB88-vdW": [0.46, 1.03, 2.2, 4.1, 5.4], "RPBE": [0.61, 1.19, 0.5, 2.7, 4.2], "bonds_at_the_saddle": "P–F 2.23 Å", "log10_prefactor": 13.1}, {"step": "PF3* → PF3(g)", "rev-vdW-DF2": [1.81, 1.81, -1.8, 1.4, 3.5], "r²SCAN+rVV10": [2.28, 2.28, -6.7, -2.7, 0.1], "optB88-vdW": [1.81, 1.81, -1.8, 1.4, 3.6], "RPBE": [1.2, 1.2, 4.7, 6.7, 8.1], "log10_prefactor": 17.3}]}, "the_precursor_alone": {"about": "One dose and purge of the precursor on the clean face at 400 °C, in rev-vdW-DF2's simulation.", "gases_given_off_less_taken_up_per_nm2": {"PF3(g)": 16, "[RhCl(PF3)2]2(g)": -3.3, "RhCl(PF3)2(g)": -1.6, "Cl2(g)": 0.57}, "left_on_each_nm2": {"Cl*": 7.1}, "doubt": "For its gases to leave at 400 °C, the model's crowding has to weaken their binding: Cl2's by at least 2.1 eV. On a real face they may stay, or react in another way.", "one_of_its_routes": "[RhCl(PF3)2]2(g) → 2 Rh(s) + 4 PF3(g) + 2 Cl*", "steps": [{"step": "[RhCl(PF3)2]2(g) → 2 RhCl(PF3)2*", "rev-vdW-DF2": [-4.31, 0.0, 3.5, 3.5, 3.4], "r²SCAN+rVV10": [-5.19, 0.0, 3.5, 3.5, 3.4], "optB88-vdW": [-4.4, 0.0, 3.5, 3.5, 3.4], "RPBE": [-1.32, 0.0, 3.5, 2.3, 0.3]}, {"step": "RhCl(PF3)2* → RhCl(PF3)* + PF3*", "times": "2", "values": "as above"}, {"step": "RhCl(PF3)* → RhCl* + PF3*", "times": "2", "values": "as above"}, {"step": "PF3* → PF3(g)", "times": "4", "values": "as above"}, {"step": "RhCl* → Rh* + Cl*", "times": "2", "values": "as above"}, {"step": "Rh* → Rh(s)", "times": "2", "values": "as above"}]}, "by_thermodynamics": {"about": "Each reactant's most favourable overall reaction by itself or with the film, whatever its rate, among the calculated solids and this network's gases, by rev-vdW-DF2's free energy at 300 °C.", "[RhCl(PF3)2]2": {"reaction": "[RhCl(PF3)2]2(g) → 2 Rh(s) + 4 PF3(g) + Cl2(g)", "electronic energy, and free energy at 200, 300 and 400 °C with each gas at 1 bar, in eV": {"rev-vdW-DF2": [3.83, 0.48, -0.14, -0.76], "r²SCAN+rVV10": [5.17, 1.83, 1.2, 0.59], "optB88-vdW": [3.93, 0.59, -0.03, -0.65], "RPBE": [3.63, 0.29, -0.34, -0.95]}, "agreement": "The functionals disagree on the sign at 300 °C, where they differ by up to 1.54 eV, or 360% of its mean size."}, "O2": {"reaction": "Rh(s) + O2(g) → RhO2(s)", "electronic energy, and free energy at 200, 300 and 400 °C with each gas at 1 bar, in eV": {"rev-vdW-DF2": [-2.83, -1.84, -1.65, -1.45], "r²SCAN+rVV10": [-3.03, -2.04, -1.85, -1.66], "optB88-vdW": [-3.05, -2.07, -1.87, -1.68], "RPBE": [-1.83, -0.85, -0.65, -0.46]}, "agreement": "The functionals agree on the sign at 300 °C, where they differ by up to 1.22 eV, or 81% of its mean size."}}, "decomposition_in_the_gas": {"method": "Single points in Gaussian bases in our DFT code, on PBE0-D3(BJ) structures, for the single steps that a search with the learned potential OrbMol-v2 found likeliest. Saddles have transition-state theory's rates, and bonds that break without one a ceiling, from rejoining at every collision. The rates are for 10 Pa of the vapour in 100 Pa of N2, and are forward ones alone, so less is lost where the products rejoin. Surfaces, chains and routes of several steps aren't counted, and can be far faster. Against 5 measured rates of silanes' and aluminium alkyls' eliminations at high pressure, the rates were off by a mean factor of 18.1 in ωB97M-V, 19.8 in PBE0-D3(BJ) and 86.0 in r²SCAN-D4. As free-energy barriers, in ωB97M-V, 8 differences between them of over 0.2 eV (0.68 on average) were 29% off, and 100% had the right sign. So ωB97M-V missed our pass mark (tenfold, with differences under 50% off and 85% right in sign). No transition metal's rate was checked, nor the slowing at low pressure. These rates aren't in the simulation.", "[RhCl(PF3)2]2": {"fastest_at_400_°C": "Rh2Cl2(PF3)4 → Rh2Cl2(PF3)3 + PF3", "log10 of a ceiling on the calculated channels' forward rate per second at 200, 300 and 400 °C": {"ωB97M-V": [-3.0, 1.0, 3.8], "PBE0-D3(BJ)": [-5.1, -0.7, 2.4], "r²SCAN-D4": [-7.0, -2.3, 1.1], "ωB97M(2)": [-5.8, -1.3, 1.9]}, "notes_on_the_results": {"doubts": ["The splitting of Rh2Cl2(PF3)4 isn't counted as decomposition. In ωB97M-V, under 0.1% of the formula units in 10 Pa are single RhCl(PF3)2 at 100 °C, and 0.626% at 400 °C. The total lacks their reactions with each other, and the oligomers' own channels, but for a neutral ligand's loss."]}}, "O2": {"fastest_at_400_°C": "O2 → 2 O", "log10 of a ceiling on the calculated channels' forward rate per second at 200, 300 and 400 °C": {"ωB97M-V": [-48.3, -38.7, -32.0], "PBE0-D3(BJ)": [-49.1, -39.4, -32.5], "r²SCAN-D4": [-51.4, -41.2, -34.1], "ωB97M(2)": [-47.9, -38.4, -31.7], "CCSD(T)": [-45.8, -36.6, -30.2]}}}}, "simulated_growth": {"about": "Simulated every 25 °C. Growth is the metal's atoms a nm² in the last cycle, and counts from 0.15. It's unlimited, as in chemical vapour deposition, if it's over 30 or if a dose of the precursor by itself still deposits over a quarter as much after 200 to 1,900 s of it, on the shared steps, which lack any traps or routes that this cycle's add. That deposit may then still be changing, by tenfold or more. What one reactant deposits otherwise is named at about that share, and etching is a net loss of the metal. Such rates assume an endless supply of gas. Self-limited growth needn't be saturated, since the cycle may clear the residues that stop a reactant by itself. A window is where growth is self-limited, the metal's share of the deposit is within 9 at.% of the film's, the precursor doesn't go on depositing with its residues, and no foreign solid is named. One is named only if it's favoured at the end of every dose (in unlimited growth, of the precursor's), among the elements and the incomplete set of compounds, nearly all binary, that were calculated. The face also has to hold over one atom a nm² of each of its foreign elements, even if only in whole ligands, so a solid may be favoured within a window too. Of several, the one that gains most for each of its atoms is named, though another may be more stable. All four functionals put every checked deposition from a halide, a carbonyl or RuO4 too far uphill, by about half of its enthalpy's mean size, so a lack of growth, or etching, may be false even where they agree.", "doubt": "RhCl3 (which is assumed to be as volatile as RhI3) or RhO2 leaves as fast as its vapour pressure in the model allows at 550 to 625 °C in r²SCAN+rVV10; 525 °C in optB88-vdW; 350 to 400 °C in RPBE. That rate is an upper bound, and the pressure can be several powers of ten off, so any etching, onset or end of growth there is unsure. Up to 400 °C the film is etched as RhO2 in only some functionals (375 to 400 °C in RPBE), so that may be their error. At 375 °C that gas's vapour pressure is about 1e-17 Pa in rev-vdW-DF2, 1e-23 Pa in r²SCAN+rVV10, 1e-18 Pa in optB88-vdW and 1e-5 Pa in RPBE.", "rev-vdW-DF2": {"outcomes": {"50 to 100 °C": "no growth of Rh", "125 to 400 °C": "no growth of Rh, with solid RhO2 favoured", "425 to 450 °C": "unlimited growth, with solid RhO2 favoured", "475 to 650 °C": "unlimited growth"}, "°C": [100, 150, 200, 250, 300, 350, 400], "Rh in a cycle": [0, 0, 0, 0, 0, 0, 0], "Rh from the precursor alone": [0, 0, 0, 0.012, 0.007, 0.14, 1.1], "at_400_°C_where_the_cycles_give_no_growth": {"left_on_each_nm2": {"O*": 9.1}, "most_limiting_step": "2 O* → O2*, in the dose and purge of [RhCl(PF3)2]2. Its barrier on the bare face is 2.81 eV. Made ten times faster both ways, it raises the growth a few cycles later from 1.4e-05 to 0.64, the most of 14 tried that pile up no residue. Over the last 20 of 200 more cycles the mean growth is 0.64 with that haste, and 1.4e-05 without."}}, "r²SCAN+rVV10": {"outcomes": {"50 to 75 °C": "no growth of Rh, with solid Rh2O3 favoured", "100 to 150 °C": "no growth of Rh", "175 °C": "no growth of Rh, with solid RhO2 favoured", "200 to 225 °C": "no growth of Rh, with solid Rh2O3 favoured", "250 to 375 °C": "no growth of Rh, with solid RhO2 favoured", "400 to 425 °C": "no growth of Rh, with solid Rh2O3 favoured", "450 °C": "no growth of Rh, with solid RhO2 favoured", "475 °C": "no growth of Rh, with solid Rh2O3 favoured", "500 to 650 °C": "unlimited growth"}, "°C": [100, 150, 200, 250, 300, 350, 400], "Rh in a cycle": [0, 0, 0, 0, 0, 0, 0], "Rh from the precursor alone": [0, 0, 0, 0, 0.018, 0.0062, 0.12], "still_changing_in_the_last_cycle": "250 °C", "at_400_°C_where_the_cycles_give_no_growth": {"left_on_each_nm2": {"O*": 14}}}, "optB88-vdW": {"outcomes": {"50 to 125 °C": "no growth of Rh", "150 to 400 °C": "no growth of Rh, with solid RhO2 favoured", "425 to 500 °C": "unlimited growth, with solid RhO2 favoured", "525 to 650 °C": "unlimited growth"}, "°C": [100, 150, 200, 250, 300, 350, 400], "Rh in a cycle": [0, 0, 0, 0, 0, 0, 0], "Rh from the precursor alone": [0, 0, 0, 0.018, 0.011, 0.2, 1.5], "at_400_°C_where_the_cycles_give_no_growth": {"left_on_each_nm2": {"O*": 8.8}, "most_limiting_step": "2 O* → O2*, in the dose and purge of [RhCl(PF3)2]2. Its barrier on the bare face is 2.80 eV. Made ten times faster both ways, it raises the growth a few cycles later from 0.00034 to 0.69, the most of 13 tried that pile up no residue. Over the last 20 of 200 more cycles the mean growth is 0.69 with that haste, and 0.00034 without."}}, "RPBE": {"outcomes": {"50 to 100 °C": "no growth of Rh", "125 to 325 °C": "no growth of Rh, with solid RhO2 favoured", "350 °C": "no growth of Rh", "375 to 650 °C": "etching"}, "°C": [100, 150, 200, 250, 300, 350, 400], "Rh in a cycle": [0, 0, 0, 0, 0, -0.074, -1.4], "Rh from the precursor alone": [0.0052, 0, 0, 0.047, 0.54, 2.9, 10], "at_350_°C_where_the_cycles_give_no_growth": {"left_on_each_nm2": {"O*": 8.0}}}, "rev-vdW-DF2, if every adsorbate crowds every other": {"50 to 100 °C": "no growth of Rh", "125 to 400 °C": "no growth of Rh, with solid RhO2 favoured", "425 to 450 °C": "unlimited growth, with solid RhO2 favoured", "475 to 650 °C": "unlimited growth"}, "rev-vdW-DF2, if a metal atom can join or leave the film with one halogen, as at a kink": {"50 to 400 °C": "no growth of Rh, with solid RhO2 favoured", "425 to 450 °C": "unlimited growth, with solid RhO2 favoured", "475 to 650 °C": "unlimited growth"}}, "one_simulated_cycle": {"about": "Cycle 3 of rev-vdW-DF2's simulation at 400 °C, on each nm². Only the largest amounts are given.", "doses": [{"dose": "[RhCl(PF3)2]2", "gases_given_off_less_taken_up": {"O2(g)": 0.23}, "left_after_its_purge": {"O*": 8.7}}, {"dose": "O2", "gases_given_off_less_taken_up": {"O2(g)": -0.23}, "left_after_its_purge": {"O*": 9.1}}]}, "simulated_window_up_to_400_°C": {"rev-vdW-DF2": "none", "r²SCAN+rVV10": "none", "optB88-vdW": "none", "RPBE": "none", "agreement": "No functional has one.", "rev-vdW-DF2, if every adsorbate crowds every other": "none", "rev-vdW-DF2, if a metal atom can join or leave the film with one halogen, as at a kink": "none"}}